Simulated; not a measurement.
{"formula": "Nb6VAl", "space_group": "Cmmm", "property": "magnetic ordering temperature, exchange couplings and magnons", "method": {"name": "r²SCAN linear response, with a classical Monte Carlo", "program": "The DFT code and UppASD 6.0.2"}, "notes": ["The spins are turned slightly, with all the electrons free to relax, and the energy is mapped on E = −Σ J e·e over pairs of unit vectors, so a positive J favours parallel spins.", "The model leaves out anisotropy, which can hold a collinear order against a small gain.", "The Curie–Weiss temperature is much rougher than an ordering temperature, and can have the wrong sign where couplings compete.", "A coupling's neighbours are the number of such pairs that an atom of its first site has, on average.", "The remaining notes are on the crystal's structure and ground state.", "r²SCAN can give a metal moments that are too large, or that the real one lacks, and can choose the wrong order."], "caution": "Some of these results are doubtful; see the notes after them.", "values": {"curie_temperature_K": null, "mean_field_temperature_K": null, "curie_weiss_temperature_K": 165, "model_keeps_the_order": false, "magnon_bandwidth_meV": null, "mean_spins_with_what_they_induce_μB": {"V": 1.34}, "chief_couplings": [{"pair": "V–V", "distance_Å": 4.57, "neighbours": 2, "J_meV": 7.16}, {"pair": "V–V", "distance_Å": 5.64, "neighbours": 4, "J_meV": -1.95}, {"pair": "V–V", "distance_Å": 6.62, "neighbours": 2, "J_meV": 6.35}, {"pair": "V–V", "distance_Å": 8.04, "neighbours": 4, "J_meV": 1.62}, {"pair": "V–V", "distance_Å": 9.13, "neighbours": 2, "J_meV": 2.57}, {"pair": "V–V", "distance_Å": 9.13, "neighbours": 2, "J_meV": 0.25}, {"pair": "V–V", "distance_Å": 10.73, "neighbours": 8, "J_meV": 0.32}, {"pair": "V–V", "distance_Å": 11.28, "neighbours": 4, "J_meV": 0.62}, {"pair": "V–V", "distance_Å": 11.28, "neighbours": 4, "J_meV": 0.02}]}, "structure": {"cell": {"a": 6.617, "b": 9.131, "c": 4.566}, "sites": [["Nb", "4e", 0.25, 0.25, 0], ["Nb", "4h", 0.2309, 0, 0.5], ["Nb", "4j", 0, 0.2584, 0.5], ["V", "2a", 0, 0, 0], ["Al", "2b", 0.5, 0, 0]], "relaxed_in": "r²SCAN", "starting_structure": "a calculated one from the Alexandria database"}, "ground_state": {"method": "r²SCAN", "program": "dft", "energy_above_hull_meV_per_atom": 68, "magnetic_order": "ferromagnetic"}, "notes_on_the_results": {"notes": ["In this calculation it is a metal.", "All of one atom's couplings add up to: V +42.7 meV. The model fades them out between 12 and 24 Å, and each sum is of the faded ones, though the chief couplings are given whole.", "Cooled in UppASD, the model ends in a spiral with a period of about 10 Å, 0.27 meV per spin below this order. That gain is 1.3% of the cooled state's energy. In that state the V–V pairs at 5.64 Å that are parallel in this order have a mean cosine of −0.96, and the V–V pairs at 10.73 Å that are parallel in this order have a mean cosine of −0.96.", "In a classical Monte Carlo (UppASD) the cooled state orders at 119 K, against 167 K in mean field. Since that state isn't the collinear order that was calculated, neither of its temperatures is given as a value. Couplings from small turns may not hold so far from the calculated order, so they suggest only that turning some spins would lower it.", "The response is on a k-mesh of 756 points, with a smearing of 0.1 eV.", "A metal's distant couplings converge slowly. In our test on 142 metals of up to 16 atoms, by the force theorem, a k-mesh 1.5 times as fine, with the couplings faded out by 36 Å, changed the mean-field temperature by a median 1%. It changed those stiffnesses and magnon speeds that we would give as values by a median 3%, and one in ten by over 14%, and it reversed the order's stability against small turns in 9 of the metals."]}, "run_times": {"this_property": ["r²SCAN single point (8 atoms, 96 k-points, spin-polarised, light settings): 10 s on 4 vCPUs (Intel Xeon).", "r²SCAN single point with exchange couplings (8 atoms, 756 k-points, spin-polarised): 4.7 min on 8 vCPUs (Intel Xeon).", "UppASD, classical Heisenberg Monte Carlo temperature scan with the model's ground state (1 spin and 212 couplings per cell, supercells of some thousands of spins): 7.4 min on 2 vCPUs (AMD EPYC).", "Together these used 53 vCPU-minutes."]}}